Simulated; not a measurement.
{"material": "amorphous SiO₂/largely crystalline HfO₂ with an oxide layer of 75% Ta and 25% Gd", "family": "dipole layers between amorphous silica and largely crystalline hafnia", "design": {"dopant": "Gd", "codopant": "Ta", "share": 75}, "added_cations_1e14_per_cm2": {"Gd": 1.81, "Ta": 5.44}, "method": "Learned potentials made this structure. NEP89 quenched the two films, and PET-MAD relaxed them, and then, with every mass set to 25 u, melted the middle of the stack at 5000 K, held it at 3200 K for 4.5 ps, cooled it to 1400 K in 9 ps and then to 100 K, and relaxed it. r²SCAN in VASP at 420 eV (PAW, Γ point, dipole correction) then relaxed it for up to 12 steps, towards 0.12 eV/Å. Atoms tagged 0 stayed where the potentials put them, and those tagged 2 moved as one body. A threshold shift is the vacuum step of a blank, which is the same stack with a layer of HfO₂, less this stack's. The learned potential is poor for open 4f shells, so it melted Y in place of Gd, and only the DFT relaxation tells the two apart. There Gd is trivalent, with its 4f electrons held in the core, so their levels are left out of the gap. Our DFT code has no PAW file of Eu, Gd or Yb with 4f in the core, so VASP calculated these cells. The undoped ones are our DFT code's.", "check_against_measurements": "This method missed its check: for six elements, differences between mean shifts were 0.32 V off, where 0.25 was allowed and predicting no change gives 0.44. That supports a large change's direction, and not its size. The other quantities are unchecked. Measured with Gd alone, in other stacks: about −0.35 V from a cap of unknown dose, though +0.11 V without the gate's silicon overlayer (Caraveo-Frescas et al., Applied Physics Letters, 2012).", "limits": "There is no silicon channel, gate metal or fixed charge, and the layer was put at the interface by hand. The potentials have no explicit long-range electrostatics. PET-MAD's energies favour large dipoles more than r²SCAN's do, so it probably exaggerates differences between layers. The slab's free faces can set its gap. The melt's height is fixed by an assumed volume for each oxide, which the added thickness mostly repeats.", "note": "This is one small glass. Its step scatters from glass to glass by 0.6 to 1.2 V, depending on the layer, so only the mean of many is a prediction. A state's shares are of its weight inside VASP's PAW spheres, and another division would give other shares.", "zero_of_the_shifts": "The blank only adds HfO₂ to HfO₂, which should shift nothing, yet its vacuum step lies 0.26 ± 0.05 V from that of the stack with no layer, for an unknown cause. So the zero of these shifts is unsure by about that much, and those from the blank were mostly more negative than the measured ones. This layer's mean shift is negative from the blank and positive from the stack with no layer, so the calculation doesn't show which way it moves a threshold.", "threshold_shift_of_all_cells_V": {"mean": -0.2, "standard_error": 0.069, "cells": 125, "mean_from_the_stack_with_no_layer": 0.067}, "r2SCAN": {"vacuum_step_hafnia_less_silica_eV": -2.228, "slab_gap_eV": 3.897, "highest_filled_state_shares": {"O": 0.95, "Si": 0.0, "Hf": 0.02, "Gd": 0.02, "Ta": 0.01}, "lowest_empty_state_shares": {"O": 0.13, "Si": 0.0, "Hf": 0.78, "Gd": 0.0, "Ta": 0.08}, "threshold_shift_V": 1.083, "largest_force_left_eV_per_angstrom": 0.094, "dopants": {"Gd": {"effective_coordination_number": 5.01, "oxygen_bond_angstrom": 2.27, "share_of_its_oxygens_on_Si": 0.17, "share_of_its_oxygens_on_Hf": 0.58}, "Ta": {"effective_coordination_number": 4.93, "oxygen_bond_angstrom": 1.928, "share_of_its_oxygens_on_Si": 0.32, "share_of_its_oxygens_on_Hf": 0.32}}, "Si_O_Si_bridges": 42, "oxygens_on_one_Si": 12, "O_O_bonds": 0}, "structure_from_the_learned_potentials": {"cell_angstrom": [10.5, 10.5, 30.0], "elements": "O O O O O O O O O Si O O Si Si O Si Si Si O O O O O O O Si O O O O O Si O O O O O O O O O O Si Si Si O Si O O O Si O O O Si Si O O Si Si Si O Si O Si Si O O Si O Si Si O Hf O O Hf Hf Hf O O Hf Hf O O O O Hf O O O O Hf Hf Hf Hf Hf O O O O Hf Hf O O O Hf O Hf O O O Hf Hf O O Hf O O Hf O Hf O O O Hf Hf O O O O O O Hf O O O O O O O O O O Gd O O Ta O O Ta O O O Ta Ta Ta O Gd O O Ta O O O O O O O O", "tags": "01101110110101000101001000100111001000011100110111111101000100000100111121112212122111121122111111222112222212221121222222121221111122122212111111111111111111111111111111", "positions_angstrom": [[2.528, 2.356, 7.956], [2.145, 9.986, 10.11], [8.154, 0.844, 10.011], [9.384, 2.866, 5.683], [2.058, 1.061, 12.131], [4.624, 10.421, 14.642], [7.227, 4.237, 17.14], [5.701, 1.542, 8.341], [3.747, 1.622, 10.149], [2.588, 8.459, 9.773], [9.777, 0.232, 5.953], [9.16, 5.345, 12.756], [1.121, 2.605, 8.73], [9.272, 6.779, 13.562], [4.651, 5.591, 5.413], [5.046, 5.304, 8.568], [5.757, 1.38, 6.728], [9.167, 10.061, 9.963], [10.267, 6.33, 7.769], [8.217, 3.233, 14.621], [6.161, 8.542, 8.071], [0.676, 4.146, 8.573], [4.13, 7.9, 13.453], [8.3, 8.687, 6.401], [2.06, 7.514, 8.554], [2.782, 2.344, 6.337], [6.264, 8.415, 10.829], [6.246, 7.569, 5.628], [6.214, 5.723, 7.536], [10.278, 2.103, 12.698], [10.314, 0.036, 11.01], [8.52, 4.968, 11.304], [2.756, 3.814, 5.649], [6.211, 10.37, 6.254], [6.044, 1.974, 10.942], [10.495, 1.789, 7.888], [9.468, 9.701, 8.407], [2.093, 6.323, 6.244], [4.251, 1.66, 6.115], [4.959, 6.545, 9.559], [0.934, 2.301, 10.272], [8.736, 8.584, 10.493], [6.706, 8.83, 6.574], [8.045, 3.649, 6.27], [3.883, 9.529, 13.531], [1.567, 0.501, 18.647], [3.29, 5.213, 6.232], [6.18, 8.572, 15.652], [10.487, 1.318, 15.3], [4.103, 8.886, 9.445], [3.118, 0.451, 11.068], [5.258, 3.914, 9.413], [7.89, 1.156, 12.613], [7.41, 6.143, 11.038], [1.117, 7.121, 7.283], [7.61, 1.842, 11.203], [1.428, 1.684, 5.688], [7.371, 4.934, 5.441], [9.78, 4.975, 8.535], [0.594, 1.357, 11.54], [6.162, 5.963, 5.93], [6.855, 2.518, 6.293], [9.676, 9.382, 6.837], [8.59, 4.231, 7.71], [10.389, 1.69, 6.257], [5.47, 8.085, 9.462], [3.717, 4.89, 7.762], [0.492, 8.458, 6.591], [7.648, 7.74, 11.341], [9.514, 5.28, 10.075], [5.144, 2.303, 9.664], [2.235, 6.786, 17.302], [3.511, 9.075, 24.587], [3.59, 4.237, 19.336], [3.534, 2.808, 20.79], [3.562, 8.025, 20.722], [1.762, 2.674, 24.156], [1.762, 7.923, 24.154], [0.073, 4.273, 18.902], [7.014, 6.634, 24.523], [8.897, 0.55, 18.978], [3.511, 5.259, 23.056], [5.262, 7.922, 24.155], [5.966, 1.973, 15.95], [5.304, 8.53, 19.025], [2.695, 5.695, 13.61], [7.08, 5.462, 20.744], [0.016, 0.009, 23.056], [0.79, 6.907, 16.701], [0.083, 3.662, 17.116], [0.01, 3.825, 24.58], [5.261, 9.389, 22.767], [1.794, 1.693, 20.445], [5.164, 1.539, 20.351], [5.323, 7.014, 20.483], [9.314, 7.26, 16.971], [6.833, 4.166, 19.082], [7.033, 7.968, 20.784], [0.013, 6.635, 24.523], [3.513, 1.385, 24.529], [1.763, 4.138, 22.765], [7.27, 9.393, 19.185], [3.424, 9.478, 19.207], [8.764, 9.393, 22.763], [1.764, 1.412, 22.575], [8.765, 6.664, 22.569], [8.762, 2.672, 24.149], [0.013, 9.076, 24.58], [8.785, 1.868, 20.489], [7.009, 3.823, 24.576], [5.259, 1.41, 22.569], [7.013, 1.383, 24.52], [8.694, 6.768, 20.415], [1.878, 6.888, 20.554], [5.262, 6.661, 22.571], [9.466, 6.015, 18.62], [5.26, 2.673, 24.15], [8.761, 4.142, 22.762], [8.768, 1.413, 22.567], [0.012, 5.258, 23.054], [1.765, 6.66, 22.571], [7.012, 0.007, 23.054], [0.112, 0.322, 20.898], [3.512, 3.826, 24.582], [8.177, 7.796, 12.877], [7.011, 5.258, 23.054], [3.512, 0.008, 23.06], [0.076, 5.799, 20.885], [6.861, 0.186, 20.78], [0.141, 2.868, 20.568], [3.477, 5.501, 20.929], [3.352, 0.212, 20.948], [1.765, 9.387, 22.763], [8.763, 7.925, 24.151], [6.892, 2.686, 20.557], [3.512, 6.633, 24.526], [0.012, 1.384, 24.526], [5.26, 4.14, 22.76], [1.985, 3.148, 18.807], [7.013, 9.074, 24.58], [5.191, 5.693, 18.898], [1.339, 8.559, 19.613], [8.748, 3.498, 19.226], [9.23, 8.631, 19.915], [5.399, 7.172, 17.01], [2.065, 5.839, 18.732], [7.544, 7.6, 18.005], [9.078, 1.634, 14.135], [7.985, 0.242, 14.958], [5.15, 3.739, 14.027], [6.316, 10.414, 15.721], [6.719, 10.375, 17.54], [3.119, 8.118, 17.64], [5.5, 5.338, 15.738], [6.558, 3.621, 15.474], [2.211, 7.467, 13.012], [10.464, 9.864, 19.023], [3.304, 5.997, 16.397], [1.42, 2.152, 16.644], [2.874, 3.376, 15.62], [8.903, 6.688, 15.132], [3.79, 4.752, 14.858], [0.329, 7.27, 13.351], [2.322, 7.58, 11.142], [4.482, 0.559, 18.767], [5.138, 3.099, 18.83], [9.964, 9.14, 17.375], [8.133, 3.409, 11.189], [2.226, 9.276, 13.704], [4.148, 10.157, 12.034]]}, "structure_after_r2SCAN": {"cell_angstrom": [10.5, 10.5, 30.0], "elements": "O O O O O O O O O Si O O Si Si O Si Si Si O O O O O O O Si O O O O O Si O O O O O O O O O O Si Si Si O Si O O O Si O O O Si Si O O Si Si Si O Si O Si Si O O Si O Si Si O Hf O O Hf Hf Hf O O Hf Hf O O O O Hf O O O O Hf Hf Hf Hf Hf O O O O Hf Hf O O O Hf O Hf O O O Hf Hf O O Hf O O Hf O Hf O O O Hf Hf O O O O O O Hf O O O O O O O O O O Gd O O Ta O O Ta O O O Ta Ta Ta O Gd O O Ta O O O O O O O O", "tags": "01101110110101000101001000100111001000011100110111111101000100000100111121112212122111121122111111222112222212221121222222121221111122122212111111111111111111111111111111", "positions_angstrom": [[2.528, 2.356, 7.956], [2.116, 9.979, 10.106], [8.129, 0.801, 9.976], [9.384, 2.866, 5.683], [2.024, 1.064, 12.14], [4.477, 10.227, 14.687], [6.974, 4.102, 17.13], [5.701, 1.542, 8.341], [3.725, 1.6, 10.157], [2.569, 8.454, 9.772], [9.777, 0.232, 5.953], [9.077, 5.239, 12.747], [1.121, 2.605, 8.73], [9.186, 6.658, 13.562], [4.651, 5.591, 5.413], [5.046, 5.304, 8.568], [5.757, 1.38, 6.728], [9.157, 10.03, 9.956], [10.267, 6.33, 7.769], [8.084, 3.095, 14.626], [6.161, 8.542, 8.071], [0.676, 4.146, 8.573], [4.027, 7.772, 13.419], [8.3, 8.687, 6.401], [2.06, 7.514, 8.554], [2.782, 2.344, 6.337], [6.264, 8.399, 10.826], [6.246, 7.569, 5.628], [6.214, 5.723, 7.536], [10.196, 2.068, 12.7], [10.291, 0.026, 11.009], [8.48, 4.908, 11.27], [2.756, 3.814, 5.649], [6.211, 10.37, 6.254], [6.007, 1.946, 10.937], [10.495, 1.789, 7.888], [9.468, 9.701, 8.407], [2.093, 6.323, 6.244], [4.251, 1.66, 6.115], [4.953, 6.545, 9.558], [0.908, 2.295, 10.275], [8.736, 8.548, 10.485], [6.706, 8.83, 6.574], [8.045, 3.649, 6.27], [3.767, 9.401, 13.498], [1.305, 0.254, 18.632], [3.29, 5.213, 6.232], [6.147, 8.348, 15.551], [10.367, 1.061, 15.22], [4.09, 8.882, 9.469], [3.081, 0.437, 11.075], [5.242, 3.906, 9.412], [7.823, 1.052, 12.555], [7.387, 6.102, 11.0], [1.117, 7.121, 7.283], [7.574, 1.792, 11.155], [1.428, 1.684, 5.688], [7.371, 4.934, 5.441], [9.78, 4.975, 8.535], [0.555, 1.357, 11.544], [6.162, 5.963, 5.93], [6.855, 2.518, 6.293], [9.676, 9.382, 6.837], [8.59, 4.231, 7.71], [10.389, 1.69, 6.257], [5.463, 8.086, 9.457], [3.717, 4.89, 7.762], [0.492, 8.458, 6.591], [7.64, 7.697, 11.316], [9.507, 5.25, 10.079], [5.114, 2.294, 9.657], [1.993, 6.579, 17.227], [3.209, 8.832, 24.518], [3.312, 3.997, 19.293], [3.248, 2.565, 20.741], [3.265, 7.757, 20.658], [1.46, 2.431, 24.088], [1.46, 7.68, 24.085], [-0.236, 4.006, 18.841], [6.712, 6.391, 24.454], [8.591, 0.295, 18.978], [3.209, 5.016, 22.987], [4.96, 7.679, 24.086], [5.856, 1.774, 15.965], [5.03, 8.3, 19.014], [2.624, 5.512, 13.452], [6.795, 5.216, 20.688], [-0.287, -0.234, 22.987], [0.522, 6.722, 16.689], [-0.184, 3.388, 17.069], [-0.292, 3.582, 24.511], [4.958, 9.146, 22.698], [1.514, 1.462, 20.405], [4.878, 1.305, 20.303], [5.038, 6.772, 20.427], [9.06, 7.036, 16.95], [6.543, 3.924, 19.037], [6.75, 7.707, 20.746], [-0.289, 6.392, 24.454], [3.211, 1.142, 24.46], [1.46, 3.895, 22.696], [6.994, 9.15, 19.185], [3.147, 9.229, 19.178], [8.462, 9.15, 22.694], [1.462, 1.169, 22.506], [8.463, 6.421, 22.5], [8.46, 2.429, 24.081], [-0.289, 8.833, 24.512], [8.497, 1.638, 20.443], [6.707, 3.58, 24.507], [4.956, 1.167, 22.5], [6.711, 1.14, 24.451], [8.404, 6.521, 20.348], [1.589, 6.625, 20.486], [4.96, 6.418, 22.502], [9.216, 5.766, 18.571], [4.958, 2.43, 24.081], [8.459, 3.898, 22.693], [8.465, 1.17, 22.498], [-0.291, 5.015, 22.986], [1.462, 6.417, 22.502], [6.71, -0.236, 22.985], [-0.171, 0.084, 20.859], [3.21, 3.583, 24.513], [8.162, 7.726, 12.856], [6.709, 5.015, 22.986], [3.21, -0.235, 22.991], [-0.211, 5.55, 20.828], [6.547, -0.067, 20.755], [-0.15, 2.616, 20.513], [3.17, 5.246, 20.882], [3.062, -0.029, 20.902], [1.463, 9.144, 22.694], [8.461, 7.682, 24.082], [6.605, 2.435, 20.507], [3.21, 6.39, 24.458], [-0.29, 1.141, 24.457], [4.957, 3.896, 22.691], [1.696, 2.931, 18.796], [6.71, 8.831, 24.511], [4.903, 5.453, 18.858], [1.061, 8.304, 19.576], [8.452, 3.246, 19.181], [8.954, 8.378, 19.908], [5.176, 7.004, 16.933], [1.852, 5.623, 18.649], [7.295, 7.35, 18.032], [8.954, 1.501, 14.092], [7.86, 0.084, 14.907], [4.998, 3.502, 13.989], [6.203, 10.198, 15.676], [6.476, 10.098, 17.521], [2.86, 7.922, 17.586], [5.285, 5.151, 15.669], [6.385, 3.426, 15.437], [2.114, 7.329, 12.965], [10.188, 9.618, 19.008], [3.043, 5.844, 16.256], [1.252, 1.905, 16.605], [2.678, 3.2, 15.589], [8.724, 6.512, 15.102], [3.609, 4.549, 14.769], [0.25, 7.126, 13.408], [2.249, 7.546, 11.111], [4.205, 0.311, 18.738], [4.852, 2.861, 18.797], [9.656, 8.911, 17.364], [8.108, 3.348, 11.136], [2.117, 9.157, 13.636], [4.079, 10.1, 12.047]]}, "run_times": ["melt and quench of 2 cells with the learned potential PET-MAD, 64 runs (170 atoms): 2,797 to 6,468 s each on 4 vCPUs (AMD EPYC, Intel Xeon).", "r²SCAN relaxation in VASP, 127 runs (170 atoms): 1,144 to 11,300 s each on 16 vCPUs (AMD EPYC, Intel Xeon).", "HSE06 single point in VASP, 4 runs (170 atoms): 1,618 to 2,633 s each on 16 vCPUs (AMD EPYC)."]}